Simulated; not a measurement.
{"formula": "CePt", "space_group": "Cmcm", "property": "phonon-limited electrical resistivity", "method": {"name": "An attempt at harmonic phonons and their coupling to the electrons by linear response in r²SCAN, without spin–orbit coupling, and then at the Boltzmann equation, whose result our own script scales to the converged plasma energy", "program": "dft", "known_error": "In our tests it gave 0.35 to 1.6 times the measured resistivities of 37 compounds, and typically 0.85 times, but no crystal in those tests has f electrons among its bands."}, "notes": ["The remaining notes are on the crystal's structure and ground state.", "r²SCAN leaves the 4f electron of trivalent Ce at the Fermi level, which can make an insulator a metal. A partly filled 4f shell has several states in r²SCAN, and a calculation can end in one that is up to 0.1 eV per atom above the lowest.", "r²SCAN can give a metal moments that are too large, or that the real one lacks, and can choose the wrong order."], "caution": "Some of these results are doubtful; see the notes after them.", "structure": {"cell": {"a": 3.899, "b": 11.183, "c": 4.423}, "sites": [["Ce", "4c", 0, 0.1367, 0.25], ["Pt", "4c", 0, 0.4077, 0.25]], "relaxed_in": "r²SCAN", "starting_structure": "a measured one from the Crystallography Open Database"}, "values": {"resistivity_300K_microohm_cm": null}, "ground_state": {"method": "r²SCAN", "program": "dft", "energy_above_hull_meV_per_atom": 0, "magnetic_order": "ferromagnetic", "kind_of_order_is_decided_in_this_method": false}, "notes_on_the_results": {"notes": ["No value is given. The ground state has moments, which a run in PBEsol didn't keep, and this calculation is of the crystal without them.", "The run's numbers follow all the same. They may be far off.", "The DFT code relaxed the crystal again in r²SCAN, where its volume is 3.7% smaller. Linear response gave its harmonic phonons and their coupling to the electrons, on a mesh that stands for a supercell 11 Å wide. The electrons' smearing of 0.4 eV, with which the phonons were calculated, can hide a weak charge-density wave. For the sums over the Fermi surface, the phonons and their coupling were interpolated onto a much denser mesh.", "By the Boltzmann equation, phonons give a perfect crystal 29.7 μΩ cm at 300 K, as the inverse of its mean conductivity. It is 27.8 along a, 38.2 along b and 25.8 along c.", "Carriers, in r²SCAN: a plasma energy of 3.43 eV, 2.53 states per eV per atom at the Fermi level, and a root mean square speed of 0.20 × 10⁶ m/s. The plasma energy is a root mean square over directions. It is 3.52 along a, 2.92 along b and 3.80 along c.", "Scattering: λ = 0.30, and λ_tr = 0.35 with each collision counted by how much it turns the current. Half of λ_tr comes from phonons under 8.5 meV. The lifetime, by Drude's formula, is 14.0 fs.", "In μΩ cm, the resistivity is 1207 λ_tr over the square of the plasma energy in eV, times 0.99 for how fully 300 K excites the phonons, and times 0.84 for the rest: the current favours the states that scatter least, and the bands change within kT of the Fermi level. With only the temperature and the phonons' excitation changed, as in Ziman's formula, it rises by 0.341% per K at 300 K, and falls to 6.52 μΩ cm at 77 K, where that formula errs high. Half of the resistivity at 77 K comes from phonons under 8.0 meV.", "The mean free path, weighted by the current, is 4.03 nm. A square wire 8 nm wide along c, the best of three directions at right angles, would have 35.4 μΩ cm, if its walls scatter every electron diffusely. Wires in other directions may differ: in our two tests on cubic metals, they gave up to 7% more in NiAl, and about twice as much in ReO₃.", "By Drude's formula, the resistivity is scaled from the plasma energy on the Fermi surface's mesh to the converged one. The mean free path isn't scaled, and its change with the mesh isn't given. With an eighth of the points on the mesh for the Fermi surface, the resistivity comes out within 1%, and the wire's differs by under 1%. The density of states on the mesh for the Fermi surface is 9% above the converged one, so λ is probably about as much too high. The figure that is given for the states at the Fermi level is the converged one, and not the mesh's. There were 2 runs, in which the phonons' mesh, the k-points and the Fermi surface's mesh stood for supercells of the following widths. At 11, 33 and 89 Å, the Fermi surface wasn't well resolved, and λ was 0.30. The run at 11, 33 and 133 Å gave this result. The phonons' own mesh wasn't refined. The phonons were calculated directly at none of the wavevectors that would double the primitive cell, so an instability there could be missed.", "Spin fluctuations are left out, and if they are strong here they would add to the resistivity. r²SCAN treats the f electrons of Ce as ordinary band electrons, which is wrong where they are nearly localised. Their repulsion, which is left out, makes them heavier and scatters the carriers, so the real resistivity may be several times higher. Spin–orbit coupling is left out, which may matter with Ce and Pt.", "The remaining notes are on the crystal's structure and ground state.", "Learned potentials relaxed some other structures of this formula and put them higher, and DFT didn't calculate them, so one may still be lower.", "The magnetic order is undecided, since the lowest states are too close to rank with confidence.", "Spin–orbit coupling takes the ground state's density of states at the Fermi level from 1.84 to 2.60 per eV per atom. So large a change may come from a sharp peak, and is then unreliable."]}, "run_times": {"this_property": ["r²SCAN single point (4 atoms, 100 k-points): 6 s on 4 vCPUs (Intel Xeon).", "r²SCAN relaxation (4 atoms, 420 k-points, 6 steps): 18 s on 4 vCPUs (Intel Xeon).", "r²SCAN relaxation (4 atoms, 2,160 k-points, 4 steps): 17 s on 16 vCPUs (AMD EPYC).", "r²SCAN DFPT electron–phonon coupling with its ground state, Boltzmann resistivity and Eliashberg equations, 2 runs (4 atoms, 405 k-points, 15-point q-mesh): 39 min (7,680-point fine k- and q-mesh) and 76 min (25,920-point fine k- and q-mesh) on 60 vCPUs (Intel Xeon).", "Together these used 115 vCPU-hours."]}}